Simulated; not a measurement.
{"formula": "SrCa2AsN", "space_group": "P4/mmm", "property": "band gap", "method": {"name": "HSE06, without phonons or spin–orbit coupling, but for the values that name the coupling", "program": "dft", "known_error": "In our tests on 150 semiconductors to which it gave 1 to 4 eV, HSE06 missed the measured gap by 0.3 eV on average, and was up to about 1 eV too narrow in ionic ones."}, "values": {"band_gap_eV": 1.05, "gap_type": "direct", "valence_top_at": "Γ", "conduction_bottom_at": "Γ", "least_direct_gap_eV": 1.05, "band_gap_with_spin_orbit_eV": 1.04}, "structure": {"cell": {"a": 4.767, "c": 5.061}, "sites": [["Sr", "1a", 0, 0, 0], ["Ca", "2e", 0, 0.5, 0.5], ["As", "1c", 0.5, 0.5, 0], ["N", "1b", 0, 0, 0.5]], "relaxed_in": "r²SCAN", "starting_structure": "a calculated one from the Alexandria database"}, "ground_state": {"method": "r²SCAN", "program": "dft", "energy_above_hull_meV_per_atom": 32, "band_gap_eV": 0.66, "magnetic_order": "none"}, "notes_on_the_results": {"notes": ["The gap with spin–orbit coupling is HSE06's, less the 0.01 eV that the coupling takes from the gap in r²SCAN on this structure."]}, "run_times": {"this_property": ["HSE06 single point (5 atoms, 128 k-points): 7 s on 16 vCPUs (AMD EPYC).", "r²SCAN+SOC single point with band energies (5 atoms, 128 k-points, with a search for the band edges over many further k-points): 9 s on 16 vCPUs (AMD EPYC).", "Together these used 4.3 vCPU-minutes.", "Of these, the runs added for a study of the band edges with spin–orbit coupling (methods run: r²SCAN+SOC) used 2.4 vCPU-minutes.", "A calculation may also rest on runs that weren't added for it."]}}